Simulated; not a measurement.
{"property": "binding energies and charge levels of a defect pair", "host": "germanium", "formula": "Ge", "space_group": "Fd-3m", "defect": "Si on a site of Ge next to an interstitial O", "symbol": "Si_Ge–O_i", "method": "The defects' values and the gaps are calculated by DFT, and not measured. The main ones are the hybrid HSE06's, with r²SCAN's beside them where those were obtained. The program is the DFT code, a plane-wave PAW code, at 420 eV, with one mean-value k-point in each supercell. In every functional the cell is held at r²SCAN's lattice, and the host's sites and the distances between them are r²SCAN's. At each charge r²SCAN relaxed many starts in the small cell (sites, bonds made or broken, spins and random moves), and the best of those in the main cell. HSE06 then relaxed the best few at the charges that might be stable, with further starts where a carrier might settle on one atom. In the main cell the lowest states' energies add r²SCAN's change from that k-point to a 2×2×2 mesh. Charged cells have Kumagai and Oba's correction (Phys. Rev. B 89, 195205), by our own code, with the static permittivity. Band edges are the perfect crystal's in the same functional, a hybrid's from a coarse mesh plus r²SCAN's change to a fine one, and they aren't shifted to the measured gap. As a check of the size, r²SCAN's lowest structures were relaxed again in the large cell. There is no spin–orbit coupling, dispersion term or vibrational energy. Each run's spin is collinear and fixed. Open shells with no net spin were tried only on dangling bonds in a covalent crystal, or where some moments had turned over by themselves. Holes on separate anions were mostly tried only with parallel spins, so their net spin is undecided.", "known_error": "Against 60 measured levels of pairs, most of them in Si and none a deep one in an oxide, this method's HSE06 missed by 0.09 eV on average and by at most 0.42, so close levels or spins may be in the wrong order, and 14 of the 60 came out metastable or at or beyond a band's edge. Against 18 measured binding energies HSE06 missed by 0.21 eV on average and by at most 0.74, nearly always binding too strongly. Other functionals' values weren't checked against measurements. Levels in wide-gap oxides and nitrides are probably less sure, since they move with the share of exact exchange. The large cell moved about 95% of r²SCAN's levels and bindings by 0.09 eV or less, though it tends to move a layered host's further. Searching 61 defects again, with three times the random moves, found a lower state in HSE06 for 5 of them, by 0.2 to 0.5 eV, and at 7 of 183 stable charges.", "definitions": "The two parts are nearest neighbours of their kinds of site, and an interstitial lies beside its partner or on an atom beside it. A binding energy is the separate parts' energy less the pair's, so it's positive where they attract. At a fixed charge the parts share it in the cheapest way that their counted states allow, which may leave a hole (h⁺) or an electron (e⁻) to the crystal. At a given Fermi level each has its own stable charge, and electrons come and go at that level. A neutral defect is the lowest of its neutral state and its charged ones with their carriers given to the crystal, at the band's edge or self-trapped. Each charge has the lowest sites, shape and spin that were found for it, so a level may join states on unlike sites. Levels are thermodynamic. Stable charges, structures and unlabelled values are HSE06's. A level at or just beyond an edge is of a localised state, and may lie inside the real gap, above all where HSE06's is too narrow. Another functional's values are for the same charges, from its own valence band, and may lie outside its own gap. They're left out where no such state was obtained in it, or its lowest isn't counted. A state isn't counted if a carrier has over 30% of its weight spread on the far half of the atoms, so shallow, hydrogen-like levels are missing, and such a donor or acceptor shows as charged across the gap. Nor is one in which the host breaks down at an extreme charge, by joining its anions with more holes than the parts bring or by further atoms leaving their sites, though most that have a milder charge's shape do count, as do most pairs with v_O at +2. Such states weren't searched in full. A state's energy is its cell's less the perfect cell's, with its electrons exchanged at the valence band's top and no reservoir for its atoms. Its nearest atoms are in Å from its middle. An atom's moment is the spin in its share of the cell, which can be a neighbour's dangling bond's. A small v is a vacancy.", "notes_with_values_in_HSE06_unless_they_name_another_method": [], "band_gap_eV": {"HSE06": 0.75, "r2SCAN": 0.35}, "binding_energies": {"at_fixed_charge": [{"reaction": "Si_Ge(0) + O_i(0) → Si_Ge–O_i(0)", "binding_eV": {"HSE06": 0.94, "r2SCAN": 0.93, "r2SCAN_in_the_large_cell": 0.93}}], "by_fermi_level_in_HSE06": [{"fermi_level": "the valence band's top", "reaction": "Si_Ge(0) + O_i(0) → Si_Ge–O_i(0)", "binding_eV": {"HSE06": 0.94}}, {"fermi_level": "mid-gap", "reaction": "Si_Ge(0) + O_i(0) → Si_Ge–O_i(0)", "binding_eV": {"HSE06": 0.94}}, {"fermi_level": "the conduction band's bottom", "reaction": "Si_Ge(0) + O_i(0) → Si_Ge–O_i(0)", "binding_eV": {"HSE06": 0.94}}], "between_neutral_defects_in_HSE06": {"binding_eV": {"HSE06": 0.94}, "with_their_carriers_in_the_crystal": []}}, "stable_charges_in_HSE06": [0], "charge_transition_levels": [], "parts_alone": {"Si_Ge": {"stable_charges_in_HSE06": [0], "charge_transition_levels": []}, "O_i": {"stable_charges_in_HSE06": [0], "charge_transition_levels": []}}, "states": [{"method": "HSE06, with r²SCAN's change to the finer mesh in its energy", "charge": 0, "stable_for_fermi_levels_eV": [0.0, 0.75], "net_spin_μB": 0, "structure": "One O lies between the sites, with 1 Si at 1.60 Å and 1 Ge at 1.77 Å. One Si lies 0.35 Å from a 4-fold site of Ge, with 1 O at 1.60 Å and 3 Ge at 2.38 to 2.39 Å. Those two atoms are 1.60 Å apart.", "energy_eV": {"HSE06": 3092.859}, "of_which_Kumagai_Oba_correction_eV": 0, "nearest_atoms": ["O 0.59 0.37 0.39", "Si -0.59 -0.37 -0.39", "Ge 1.28 1.55 1.52", "Ge 0.89 -1.68 -1.71", "Ge -1.89 1.22 -1.62", "Ge -1.90 -1.60 1.19", "Ge 2.52 -0.11 2.80", "Ge 2.52 2.82 -0.14"]}], "search": {"charges_tried": [-2, -1, 0, 1, 2], "r2SCAN_relaxations_in_the_small_cell": 300, "r2SCAN_relaxations_in_the_main_cell": 9, "HSE06_relaxations": 1}, "host_crystal": {"lattice": "relaxed in r²SCAN", "primitive_cell_Å": ["0.0000 2.8377 -2.8377", "-2.8373 -2.8377 0.0000", "0.0000 2.8377 2.8377"], "atoms_Å": ["Ge -2.1280 0.7094 -2.1283", "Ge -0.7093 2.1283 2.1283"], "static_permittivity_in_r2SCAN_xx_yy_zz": [17.6, 17.6, 17.6], "supercells": {"small": {"atoms": 64, "nearest_image_Å": 11.3}, "main": {"atoms": 216, "nearest_image_Å": 17.0, "matrix": [[3, 6, 3], [3, 0, 3], [3, 0, -3]], "k_point": [0.23, -0.23, -0.25]}, "large": {"atoms": 440, "nearest_image_Å": 23.7}}}, "run_times": ["search of many r²SCAN relaxations, four at a time, in the small cell, 9 runs (64 to 65 atoms): 994 to 2,357 s each on 16 vCPUs (AMD EPYC).", "r²SCAN relaxation, in the main cell: 79 s on 32 vCPUs (AMD EPYC).", "r²SCAN relaxation, in the main cell, 9 runs: 7 to 12 s each on one H100.", "HSE06 band edges, in the primitive cell (2 atoms): 10 s on 32 vCPUs (AMD EPYC).", "r²SCAN band edges, in the primitive cell, 2 runs (2 atoms): 6 to 20 s each on 32 vCPUs (AMD EPYC).", "HSE06 relaxation, in the main cell, 2 runs: 16 to 18 s each on one H100.", "r²SCAN single point, in the main cell on 2×2×2 k-points: 239 s on 32 vCPUs (AMD EPYC).", "r²SCAN single point, in the main cell on 2×2×2 k-points, 3 runs: 11 s each on one H100.", "r²SCAN single point, in the main cell: 5 s on one H100.", "r²SCAN relaxation, in the large cell, 2 runs: 14 to 18 s each on one H100."]}